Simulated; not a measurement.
{"formula": "Y2ScRhGa3Si2", "space_group": "Amm2", "property": "Bader charges", "method": {"name": "r²SCAN, with Bader's analysis of the density", "program": "our DFT code", "known_error": "In our tests on over 100 crystals, our DFT code's and VASP's mean charges of an element differed by 0.01 e in the median, and by about 0.3 e at most, in perchlorates, where our DFT code's match a calculation with all the electrons."}, "notes": ["Sites are numbered by element in the order of the structure's list, and are given only where an element's atoms differ by 0.05 e or more.", "A Bader charge is not an oxidation state: in a salt it's usually smaller, and in an alloy it also counts how the atoms share the space.", "Our own script averages the atoms' charges, and gives any maximum of the density on a bond between two like atoms of a non-metal or metalloid to those atoms.", "Electrons between the atoms, as in an electride, count as an atom's unless the density has a maximum there."], "values": {"mean_charges_e": {"Y": 1.59, "Sc": 1.53, "Rh": -1.35, "Ga": -0.11, "Si": -1.51}, "charges_of_unlike_sites_e": {"Ga1": -0.16, "Ga2": -0.09}, "mean_basin_volumes_Å3": {"Y": 15.2, "Sc": 11.7, "Rh": 21.8, "Ga": 17.2, "Si": 24.6}}, "structure": {"cell": {"a": 4.151, "b": 11.634, "c": 6.823}, "sites": [["Y", "4d", 0, 0.207, 0], ["Sc", "2a", 0, 0, 0.3803], ["Rh", "2a", 0, 0, 0.7765], ["Ga", "2b", 0.5, 0, 0.0292], ["Ga", "4e", 0.5, 0.1191, 0.668], ["Si", "4e", 0.5, 0.1604, 0.2919]], "relaxed_in": "r²SCAN", "starting_structure": "a calculated one from the Open Quantum Materials Database"}, "ground_state": {"method": "r²SCAN", "program": "our DFT code", "energy_above_hull_meV_per_atom": 72, "magnetic_order": "none"}, "run_times": {"this_property": ["Our DFT code, r²SCAN single point with Bader charges (9 atoms, 540 k-points): 48 s on 4 vCPUs (AMD EPYC)."]}}